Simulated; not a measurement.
{"formula": "ThAl2", "space_group": "Fd-3m", "property": "plasma frequency and Fermi velocity", "method": {"name": "r²SCAN", "program": "The DFT code and BoltzTraP2 26.3.1", "known_error": "In our tests on 28 metals, its plasma frequencies missed the measured ones by 13% in the median and were mostly too high, most of all in the magnets Fe and FeSn, at 1.7 and 2.6 times the measured."}, "notes": ["BoltzTraP2 interpolated the bands from 2456 irreducible k-points. The sums over the Fermi surface are at 300 K, without spin–orbit coupling. The plasma frequency is Drude's, unscreened. All electrons are taken to have one mean free path λ, which isn't calculated. Correlations that make electrons heavier are left out.", "The remaining notes are on the crystal's structure and ground state.", "A real form can lie above another if it is made at high pressure or temperature. DFT can also misrank two forms, as r²SCAN puts rutile above anatase, and hcp Co above bcc."], "caution": "The crystal's structure or ground state is in some doubt; see the notes after the results.", "values": {"plasma_frequency_eV": 4.73, "rms_fermi_velocity_1e5_m_per_s": 4.49, "resistivity_times_mean_free_path_1e-16_ohm_m2": 10.7}, "structure": {"origin_choice": 2, "cell": {"a": 8.036}, "sites": [["Th", "8a", 0.125, 0.125, 0.125], ["Al", "16d", 0.5, 0.5, 0.5]], "relaxed_in": "r²SCAN", "starting_structure": "a calculated one from the Materials Project"}, "ground_state": {"method": "r²SCAN", "program": "dft", "energy_above_hull_meV_per_atom": 58, "magnetic_order": "none"}, "notes_on_the_results": {"notes": ["On their own k-mesh, these sums have 0.92 states per eV and atom at the Fermi level.", "The remaining notes are on the crystal's structure and ground state.", "The crystal lies 58 meV per atom above another structure of this formula, a measured one (COD 2310353) in space group P6/mmm."]}, "run_times": {"this_property": ["r²SCAN single point with band energies, 3 runs (6 atoms, 7×7×7 k-mesh): from 7 s (bands at 29 k-points) to 10 s (bands at 145 k-points) on 4 vCPUs (AMD EPYC), summing to 25 s.", "r²SCAN single point with band energies, 8 runs (6 atoms, 7×7×7 k-mesh): from 5 s (bands at 320 k-points) to 19 s (bands at 2,456 k-points) on 16 vCPUs (AMD EPYC), summing to 62 s.", "BoltzTraP2, band interpolation and Boltzmann transport, 6 runs (6 atoms, 6 bands): from 7 s (72 irreducible k-points) to 77 s (2,456 irreducible k-points) on 4 vCPUs (AMD EPYC), summing to 2.1 min.", "Together these used 27 vCPU-minutes."]}}